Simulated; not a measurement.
{"formula": "TmCrCl6", "space_group": "C2", "property": "magnetic ground state among collinear orders", "method": {"name": "r²SCAN+U+rVV10 (U = 1 eV on Cr)", "program": "our DFT code", "known_error": "On oxides and halides with a U in our tests, it told rightly whether a magnet has a net moment or is an antiferromagnet in 158 of 184, missed measured ordered moments by 0.3 μB on average, and gave an order to 10 of 11 that really have none. Its competing phases and elements may have used any of our builds. Put on one zero, their energies agreed within 0.13 meV per atom in nine of ten, but about one magnetic run in fifty ended in another state."}, "notes": ["The moments are spins alone, and a site's is that within a sphere whose radius is about 0.4 of its atom's shortest bond.", "Tm is calculated as trivalent, with its 4f electrons held in the core, so their moment and levels are left out. Its PAW file is pslibrary's, regenerated with an added f projector that was set by agreement with VASP.", "Tm's empty 4f level may really lie below the conduction band, and narrow the gap.", "In our tests on five chlorides and bromides, the gap in r²SCAN with a U was up to 1.5 eV too narrow."], "caution": "Some of these results are doubtful; see the notes after them.", "structure": {"cell": {"a": 6.327, "b": 10.944, "c": 6.195, "beta": 109.76}, "sites": [["Tm", "2a", 0, 0, 0], ["Cr", "2a", 0, 0.6674, 0], ["Cl", "4c", 0.2245, 0.8201, 0.2412], ["Cl", "4c", 0.2265, 0.6653, 0.7659], ["Cl", "4c", 0.2338, 0.5167, 0.2385]], "relaxed_in": "r²SCAN+U+rVV10 (U = 1 eV on Cr)", "starting_structure": "a calculated one from the Open Quantum Materials Database"}, "values": {"magnetic_order_without_4f_moments": "ferromagnetic", "kind_of_order_is_decided_in_this_method": false, "net_moment_without_4f_moments_μB_per_formula_unit": 3.0, "magnetisation_without_4f_moments_T": 0.17, "site_moments_without_4f_moments_μB": {"Cr": 2.74}, "list_of_orders": [{"order": "spins opposed in all of the Cr–Cr pairs at 6.20 Å, none at 6.32 Å and all at 7.20 Å", "energy_meV_per_magnetic_atom": -0.1}, {"order": "parallel spins", "energy_meV_per_magnetic_atom": 0}, {"order": "spins opposed in none of the Cr–Cr pairs at 6.20 Å, 2/3 at 6.32 Å and all at 7.20 Å", "energy_meV_per_magnetic_atom": 0.1}, {"order": "spins opposed in all of the Cr–Cr pairs at 6.20 Å, 2/3 at 6.32 Å and all at 7.20 Å", "energy_meV_per_magnetic_atom": 0.2}]}, "ground_state": {"method": "r²SCAN+U+rVV10", "program": "our DFT code", "energy_above_hull_meV_per_atom": 15}, "notes_on_the_results": {"notes": ["By their coarse meshes of k-points, the list's energies can be several meV off.", "The magnetic order is undecided, since the lowest states are too close to rank with confidence. One of them has opposed spins and no net moment, and the values are for another.", "No state is clearly lower than this one, of those found from seven collinear starts. The list's distances and energies, per Cr, are from rougher runs with fewer k-points, on the structure relaxed from parallel spins. With the full k-points, and relaxed only where that promised a gain, the best other state lies 0.1 meV per Cr lower. That is so slight that parallel spins are shown by convention. The gap depends on the order: in r²SCAN+U+rVV10 and on the same k-points, another state, with opposed spins and no net moment, has a gap that is 0.24 eV wider. The list leaves out further states, from +0.4 up."]}}